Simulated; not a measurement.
{"formula": "Tl2SrNpBr8", "space_group": "P2/m", "property": "relaxed structure and formation energy", "method": {"name": "r²SCAN+rVV10", "program": "dft", "known_error": "On compounds of Pa to Cm in our tests, with or without rVV10, it missed over 50 measured formation enthalpies by 0.07 to 0.08 eV per atom and 147 volumes by 2.2% on average."}, "notes": ["A learned potential took the relaxation's first steps, and DFT finished it. No distortion of lower symmetry was looked for, except any that an order of spins or orbitals brings, so the crystal may be unstable against one.", "The hull is built from a list of measured and predicted phases of these elements, in the same method. Most of those were relaxed by a learned potential and then loosely by DFT, which in a few left the potential's cell as it was.", "In our tests the cohesive energies of Th to Cm missed by up to 1 eV per atom.", "Without spin–orbit coupling, which lowers free atoms of Tl, Pb, Bi and Po, the cohesive energy is too high.", "A label such as Br1 counts that element's sites, in the structure's order.", "Our list of phases has no other structure of this formula, so none was compared.", "A partly filled 5f shell has several states in r²SCAN, and a calculation can end in one that is up to 0.1 eV per atom above the lowest, with another gap and another ranking of the magnetic orders.", "The moments on neptunium are the spins alone, without the orbital moment, which opposes the spin and is usually as large or larger. The real moments on neptunium, and their order, may be quite different, or they may vanish.", "Neptunium has no stable isotope, so this crystal is radioactive.", "r²SCAN+rVV10 can choose the wrong magnetic order, or give one to a crystal that really has none."], "caution": "Some of these results are doubtful; see the notes after them.", "values": {"formation_energy_eV_per_atom": -1.552, "energy_above_hull_meV_per_atom": 88, "cohesive_energy_eV_per_atom": 3.5, "band_gap_eV": 1.21, "gap_is_direct": false, "least_direct_gap_eV": 1.23, "density_g_per_cm3": 5.01, "volume_Å3_per_atom": 37.89, "magnetic_order": "ferromagnetic", "kind_of_order_is_decided_in_this_method": false, "net_moment_μB_per_formula_unit": 3.0, "dimensions_of_bonding": 3, "is_polar": false, "nearest_neighbours_Å": {"Np–Br": 2.71, "Sr–Br": 2.98, "Tl–Br": 3.09}, "neighbours": {"Tl": "6 Br (2 at 3.09, 2 at 3.32 and 2 at 3.43 Å) [TlBr₆ octahedron, uneven bonds, angles 75 to 105°]", "Sr": "6 Br (2 at 2.98 and 4 at 3.13 Å) [SrBr₆ octahedron, angles 77 to 103°]", "Np": "6 Br (2 at 2.71 and 4 at 2.81 Å) [NpBr₆ octahedron]", "Br1": "1 Sr at 2.98 Å and 2 Tl at 3.09 Å", "Br2": "1 Np at 2.71 Å and 2 Tl at 3.32 Å", "Br3": "1 Np at 2.81 Å, 1 Sr at 3.13 Å and 1 Tl at 3.43 Å"}, "lowest_mixture_of_other_formulas": [{"formula": "Tl2NpBr6", "space_group": "P2_1/c", "share_of_atoms": 0.75, "formation_energy_eV_per_atom": -1.379, "structure_is_from": "Alexandria"}, {"formula": "SrBr2", "space_group": "P4/n", "share_of_atoms": 0.25, "formation_energy_eV_per_atom": -2.424, "structure_is_from": "the Materials Project"}], "energy_above_that_mixture_meV_per_atom": 88}, "structure": {"cell": {"a": 7.501, "b": 8.958, "c": 6.787, "beta": 94.46}, "sites": [["Tl", "2i", 0, 0.2498, 0], ["Sr", "1g", 0.5, 0, 0.5], ["Np", "1h", 0.5, 0.5, 0.5], ["Br", "2m", 0.2714, 0, 0.1216], ["Br", "2n", 0.3106, 0.5, 0.1441], ["Br", "4o", 0.2732, 0.2737, 0.6191]], "relaxed_in": "r²SCAN+rVV10", "before_relaxation": {"source": "a calculated one from the Alexandria database", "space_group": "P2/m", "cell": {"a": 7.26, "b": 9.105, "c": 7.541, "beta": 92.36}, "sites": [["Tl", "2i", 0, 0.2466, 0], ["Sr", "1g", 0.5, 0, 0.5], ["Np", "1h", 0.5, 0.5, 0.5], ["Br", "2m", 0.253, 0, 0.1694], ["Br", "2n", 0.3034, 0.5, 0.1839], ["Br", "4o", 0.2745, 0.2744, 0.6268]]}}, "notes_on_the_results": {"notes": ["Another state ties with parallel spins, which are shown by convention.", "Through its 6 Br, Tl shares edges with 2 Tl, and corners with 4 Sr and 4 Np. Through its 6 Br, Sr shares edges with 2 Np, and corners with 8 Tl. Through its 6 Br, Np shares edges with 2 Sr, and corners with 8 Tl.", "The formation energy is relative to hcp Tl, fcc Sr (ferromagnetic in r²SCAN+rVV10, unlike the real metal; the moments lower that metal by about 8 meV per Sr atom), α-Np and solid Br₂.", "The magnetic order is undecided, since the lowest states are too close to rank with confidence.", "The magnetic order is in doubt, since the runs that ranked the orders may have filled the orbitals differently.", "The band gap runs from the top of the valence bands at the zone-boundary point k = (0.5, 0.5, 0) in the minority spin to the bottom of the conduction bands at the zone-boundary point k = (0, 0.5, 0.5) in the other. The least direct gap within one spin lies at the zone-boundary point k = (0.5, 0.5, 0). r²SCAN puts the filled 5f levels of neptunium too high and the empty ones too low, so the real gap may be much wider than r²SCAN's, as it was by 1.5 to 2 eV in our tests of three dioxides. The calculation leaves out spin–orbit coupling, which may narrow its gap. In our tests on 202 insulators with thallium, it took 0.15 eV off the gap in the median, and up to 1.0. Here k is in the reciprocal axes of the conventional cell.", "Its bands and formation energy have no values with spin–orbit coupling, since the further runs for that didn't find the crystal's gap again, even without the coupling. In r²SCAN+rVV10 their gaps are 1.17 eV with it and 0.88 eV without it, on their own k-mesh."]}, "run_times": {"relaxation_and_ground_state": ["The learned potential PET-OMat, first guess at the structure, which DFT may not use (12 atoms): 10 s on 4 vCPUs (AMD EPYC).", "r²SCAN+rVV10 single point, 5 runs (12 atoms, 24 k-points): from 34 s (light settings) to 2.6 min (spin-polarised) on 4 vCPUs (Intel Xeon), summing to 7.8 min.", "r²SCAN+rVV10 single point, 14 runs (spin-polarised): from 22 s (24 atoms, 12 k-points, light settings) to 4.3 min (24 atoms, 60 k-points) on 16 vCPUs, summing to 14 min.", "r²SCAN+rVV10 relaxation, 8 runs (spin-polarised): from 79 s (12 atoms, 24 k-points, 2 steps) to 30 min (24 atoms, 12 k-points, 15 steps) on 16 vCPUs (Intel Xeon), summing to 72 min.", "r²SCAN+rVV10 relaxation (24 atoms, 60 k-points, spin-polarised, 2 steps): 8.0 min on 32 vCPUs (Intel Xeon).", "r²SCAN+rVV10 single point with band energies, 3 runs (12 atoms, spin-polarised): from 54 s (16 k-points, bands at 15 k-points) to 1.7 min (90 k-points, bands at 72 k-points) on 16 vCPUs (Intel Xeon), summing to 3.6 min.", "r²SCAN+rVV10+SOC single point with band energies (12 atoms, 16 k-points, bands at 15 k-points): 3.3 min on 16 vCPUs (Intel Xeon).", "Together these used 30 vCPU-hours."]}}